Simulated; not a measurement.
{"formula": "Sr2As2O7", "space_group": "C2/m", "property": "Bader charges", "method": {"name": "r²SCAN, with Bader's analysis of the density", "program": "our DFT code", "known_error": "In our tests on over 100 crystals, our DFT code's and VASP's mean charges of an element differed by 0.01 e in the median, and by about 0.3 e at most, in perchlorates, where our DFT code's match a calculation with all the electrons."}, "notes": ["A Bader charge is not an oxidation state: in a salt it's usually smaller, and in an alloy it also counts how the atoms share the space.", "Our own script averages the atoms' charges, and gives any maximum of the density on a bond between two like atoms of a non-metal or metalloid to those atoms.", "The remaining notes are on the crystal's structure and ground state.", "The gap in r²SCAN is typically 20 to 30% too narrow, by our tests."], "values": {"mean_charges_e": {"Sr": 1.69, "As": 2.87, "O": -1.3}, "mean_basin_volumes_Å3": {"Sr": 18.0, "As": 7.8, "O": 18.1}}, "structure": {"cell": {"a": 7.384, "b": 9.842, "c": 5, "beta": 100.58}, "sites": [["Sr", "4g", 0, 0.3047, 0], ["As", "4i", 0.2199, 0, 0.4143], ["O", "2c", 0, 0, 0.5], ["O", "4i", 0.367, 0, 0.7099], ["O", "8j", 0.2317, 0.1417, 0.2342]], "relaxed_in": "r²SCAN", "starting_structure": "a calculated one, made by putting other elements into a structure from the Materials Project or the Crystallography Open Database and relaxing it with the learned potential PET-OMat"}, "ground_state": {"method": "r²SCAN", "program": "our DFT code", "energy_above_hull_meV_per_atom": 38, "magnetic_order": "none"}, "run_times": {"this_property": ["Our DFT code, r²SCAN single point with Bader charges (11 atoms, 252 k-points): 19 s on 4 vCPUs (AMD EPYC)."]}}